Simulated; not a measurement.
{"formula": "YRh2In5", "space_group": "Immm", "property": "relaxed structure and formation energy", "method": {"name": "r²SCAN", "program": "dft", "known_error": "On alloys and other crystals with few anions or none in our tests, it missed measured formation enthalpies by 0.05 eV per atom and volumes by 1.5% on average. Its competing phases and elements may have used any of our builds. Put on one zero, their energies agreed within 0.13 meV per atom in nine of ten, but about one magnetic run in fifty ended in another state."}, "notes": ["The hull is built from a list of measured and predicted phases of these elements, in the same method. Most of those were relaxed by a learned potential and then loosely by DFT, which in a few left the potential's cell as it was.", "In our tests the cohesive energies of 22 transition metals missed by 0.4 eV per atom on average, and a compound carries its elements' errors in proportion.", "The states at the Fermi level are averaged over about 0.1 eV.", "A label such as In1 counts that element's sites, in the structure's order.", "The formation energy is relative to hcp Y (ferromagnetic in r²SCAN, unlike the real metal; the moments lower that metal by about 40 meV per Y atom), fcc Rh and tetragonal In.", "Our list of phases has no other structure of this formula, so none was compared."], "values": {"formation_energy_eV_per_atom": -0.457, "energy_above_hull_meV_per_atom": 114, "cohesive_energy_eV_per_atom": 3.83, "band_gap_eV": 0.0, "states_at_fermi_level_per_eV_per_atom": 0.37, "unenhanced_sommerfeld_coefficient_mJ_per_K2_per_mol_of_atoms": 0.88, "density_g_per_cm3": 8.34, "volume_Å3_per_atom": 21.62, "magnetic_order": "none", "dimensions_of_bonding": 3, "is_polar": false, "nearest_neighbours_Å": {"Rh–In": 2.68, "Y–Rh": 3.2}, "neighbours": {"Y": "4 Rh at 3.20 Å and 8 In at 3.59 Å", "Rh": "7 In (1 at 2.68, 2 at 2.69 and 4 at 2.82 Å) and 2 Y at 3.20 Å", "In1": "2 Rh at 2.68 Å (180° apart) and 8 In at 3.03 Å", "In2": "3 Rh (1 at 2.69 and 2 at 2.82 Å), 6 In at 2.98 to 3.29 Å and 2 Y at 3.59 Å"}, "lowest_mixture_of_other_formulas": [{"formula": "YRhIn5", "space_group": "P4/mmm", "share_of_atoms": 0.525, "formation_energy_eV_per_atom": -0.542, "structure_is_from": "the Materials Project"}, {"formula": "Rh5In6", "space_group": "P-3m1", "share_of_atoms": 0.275, "formation_energy_eV_per_atom": -0.512, "structure_is_from": "our own calculations"}, {"formula": "YRhIn2", "space_group": "Cmcm", "share_of_atoms": 0.2, "formation_energy_eV_per_atom": -0.726, "structure_is_by_analogy": true}], "energy_above_that_mixture_meV_per_atom": 114}, "structure": {"cell": {"a": 4.003, "b": 8.349, "c": 10.352}, "sites": [["Y", "2a", 0, 0, 0], ["Rh", "4j", 0.5, 0, 0.2411], ["In", "2d", 0.5, 0, 0.5], ["In", "8l", 0, 0.1973, 0.3477]], "relaxed_in": "r²SCAN", "before_relaxation": {"source": "a guess, made by putting other elements into a known structure and scaling its cell", "space_group": "Immm", "cell": {"a": 4.314, "b": 7.653, "c": 10.503}, "sites": [["Y", "2a", 0, 0, 0], ["Rh", "4j", 0.5, 0, 0.2638], ["In", "2d", 0.5, 0, 0.5], ["In", "8l", 0, 0.1878, 0.3375]]}}, "notes_on_the_results": {"notes": ["DFT reaches this structure both by itself and after a learned potential has taken the relaxation's first steps. No distortion of lower symmetry was looked for, except any that an order of spins or orbitals brings, so the crystal may be unstable against one.", "No lower state came from starting with parallel or opposed spins."]}, "run_times": {"relaxation_and_ground_state": ["The learned potential PET-MAD, first guess at the structure, which DFT may not use (8 atoms): 12 s on 4 vCPUs (Intel Xeon).", "r²SCAN single point, 8 runs (8 atoms): from 11 s (72 k-points, spin-polarised) to 24 s (576 k-points) on 4 vCPUs, summing to 2.2 min.", "r²SCAN single point, 4 runs (16 atoms, 144 k-points, spin-polarised, light settings): 12 to 18 s each on 16 vCPUs (AMD EPYC), summing to 58 s.", "r²SCAN relaxation (8 atoms, 288 k-points, 7 steps): 10 s on 16 vCPUs (AMD EPYC).", "r²SCAN relaxation, 2 runs (8 atoms): 10 s (80 k-points, 3 steps) and 24 s (128 k-points, 7 steps) on 4 vCPUs.", "r²SCAN single point with band energies (8 atoms, 288 k-points, bands at 210 k-points): 9 s on 16 vCPUs (AMD EPYC).", "Together these used 32 vCPU-minutes."]}}